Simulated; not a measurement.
{"material": "amorphous SiO₂/largely crystalline HfO₂ with an oxide layer of 50% La and 50% Nb, at 10.9×10¹⁴ cations/cm²", "family": "thinner and thicker dipole layers between amorphous silica and largely crystalline hafnia", "design": {"dopant": "La", "codopant": "Nb", "share": 50, "cations": 12}, "added_cations_1e14_per_cm2": {"La": 5.44, "Nb": 5.44}, "method": "Learned potentials made this structure. NEP89 quenched the two films, and PET-MAD relaxed them, and then, with every mass set to 25 u, melted the middle of the stack at 5000 K, held it at 3200 K for 4.5 ps, cooled it to 1400 K in 9 ps and then to 100 K, and relaxed it. r²SCAN at 500 eV (PAW, Γ point, dipole correction) then relaxed it for up to 12 steps, towards 0.12 eV/Å. Atoms tagged 0 stayed where the potentials put them, and those tagged 2 moved as one body. The undoped stacks' and crystalline oxides' values were calculated beforehand in the DFT code, with the same PAW files. A threshold shift is the vacuum step of a blank, which is the same stack with a layer of HfO₂, less this stack's. The blank's layer has as many cations as this one. What HSE06 adds to the blank is taken from a blank with eight. No cell was tested for whether bonds still join the silica to the hafnia.", "check_against_measurements": "At this dose the method failed its check. With La, Al and Y, mean shifts from the blank were 0.37 V off, where predicting no shift gives 0.29, though the three came out in the measured order. From the stack with no layer, which wasn't the check's zero, they were 0.20 V off. The measured values were interpolated or scaled from other doses, and the other elements and quantities are unchecked at this one. Measured with La alone, in other stacks: −55 mV for each 10¹⁴/cm² (Suarez-Segovia et al., IEEE Electron Device Letters), and −0.35 V from a cap of unknown dose (Sato et al., VLSI Symposium 2008). No measured shift was compared for Nb.", "limits": "There is no silicon channel, gate metal or fixed charge, and the layer was put at the interface by hand. The potentials have no explicit long-range electrostatics. PET-MAD's energies favour large dipoles more than r²SCAN's do, so it probably exaggerates differences between layers. The slab's free faces can set its gap. The melt's height is fixed by an assumed volume for each oxide, which the added thickness mostly repeats.", "note": "This is one small glass. Its step scatters from glass to glass by 0.6 to 1.2 V, depending on the layer, so only the mean of many is a prediction. A state's shares are as the DFT code divides it among the atoms, and another division would give other shares.", "zero_of_the_shifts": "The blank only adds HfO₂ to HfO₂, which should shift nothing, yet its vacuum step lies 0.41 ± 0.05 V from that of the stack with no layer, for an unknown cause. So the zero of these shifts is unsure by about that much, and those from the blank were mostly more negative than the measured ones.", "threshold_shift_of_all_cells_V": {"mean": -0.447, "standard_error": 0.075, "cells": 128, "mean_from_the_stack_with_no_layer": -0.037}, "r2SCAN": {"vacuum_step_hafnia_less_silica_eV": 0.881, "slab_gap_eV": 3.103, "highest_filled_state_shares": {"Si": 0.0, "O": 0.95, "Hf": 0.04, "La": 0.01, "Nb": 0.01}, "lowest_empty_state_shares": {"Si": 0.0, "O": 0.31, "Hf": 0.02, "La": 0.05, "Nb": 0.62}, "threshold_shift_V": -1.621, "largest_force_left_eV_per_angstrom": 0.086, "dopants": {"La": {"effective_coordination_number": 5.93, "oxygen_bond_angstrom": 2.45, "share_of_its_oxygens_on_Si": 0.23, "share_of_its_oxygens_on_Hf": 0.58}, "Nb": {"effective_coordination_number": 5.1, "oxygen_bond_angstrom": 1.956, "share_of_its_oxygens_on_Si": 0.18, "share_of_its_oxygens_on_Hf": 0.5}}, "Si_O_Si_bridges": 44, "oxygens_on_one_Si": 9, "O_O_bonds": 0}, "structure_from_the_learned_potentials": {"cell_angstrom": [10.5, 10.5, 32.0], "elements": "Si O O Si Si Si Si O O Si Si O Si O O O O O O Si O O Si O O O O Si O Si O Si O O O O O O Si O O O Si O Si O Si Si O Si O Si Si O O Si O O O O O O O Si O Si O O O O O O O O O O Hf O O O O O O Hf Hf O Hf Hf Hf Hf O Hf O O Hf Hf Hf O O O O O O Hf Hf O O O O O O O Hf O O Hf O O O O O Hf O Hf O O O O O O O Hf O Hf O Hf Hf O O O Hf O Hf Hf O O O La O O La La Nb O O Nb Nb Nb O O O O O O O O O O O O O O Nb La O Nb O O La La", "tags": "111001111100101010001101100110101000101010111000011100101001101101110101111211211211111112111211211121221121112122111221211122121221121121112211111111111111111111111111111111111111", "positions_angstrom": [[0.159, 9.739, 11.051], [3.435, 5.31, 10.035], [3.966, 9.311, 12.453], [3.596, 3.694, 6.514], [5.059, 10.08, 8.334], [5.675, 5.131, 12.668], [2.849, 5.802, 11.478], [9.837, 0.006, 12.24], [2.922, 3.229, 13.88], [2.482, 8.641, 12.342], [6.963, 6.134, 8.102], [6.933, 4.547, 8.392], [9.541, 10.485, 13.85], [4.485, 0.013, 5.124], [3.912, 5.573, 12.708], [4.47, 0.942, 7.638], [10.225, 0.005, 9.684], [0.477, 1.61, 7.781], [4.698, 9.013, 7.186], [1.615, 8.083, 6.973], [1.647, 4.811, 11.833], [10.086, 6.128, 9.256], [4.222, 6.594, 6.467], [8.314, 7.584, 11.01], [8.308, 3.742, 10.473], [10.227, 4.294, 7.124], [6.672, 10.283, 8.501], [4.908, 9.923, 11.295], [1.494, 2.668, 16.343], [5.058, 1.201, 6.121], [5.322, 3.65, 11.996], [3.952, 9.093, 5.723], [5.933, 6.495, 11.778], [4.401, 7.62, 5.186], [2.312, 8.982, 5.764], [0.42, 6.954, 6.901], [1.85, 8.146, 13.727], [8.428, 6.353, 7.399], [3.046, 3.905, 9.347], [5.656, 6.439, 7.21], [0.144, 8.132, 10.887], [4.059, 3.789, 8.062], [0.117, 1.789, 16.111], [3.38, 2.701, 10.449], [7.298, 3.283, 9.304], [4.502, 2.638, 5.67], [7.608, 0.792, 7.602], [0.862, 3.185, 7.598], [8.03, 2.126, 8.473], [6.73, 7.548, 10.872], [2.014, 9.774, 15.751], [9.7, 6.844, 10.664], [9.959, 5.845, 7.64], [2.048, 3.235, 6.498], [6.968, 8.464, 15.398], [10.395, 0.1, 8.035], [6.587, 7.117, 9.328], [1.39, 3.783, 9.025], [3.802, 5.15, 5.866], [4.348, 9.83, 9.761], [5.053, 1.001, 11.688], [8.996, 0.065, 7.173], [9.697, 5.643, 11.73], [4.93, 2.47, 11.016], [0.916, 9.347, 7.774], [8.731, 4.368, 11.913], [5.944, 2.551, 9.781], [6.267, 9.054, 11.276], [6.688, 1.162, 6.286], [2.617, 7.384, 11.322], [2.917, 7.122, 7.382], [7.384, 4.766, 12.703], [0.114, 5.924, 22.019], [3.867, 7.216, 23.569], [9.136, 4.012, 20.452], [6.756, 0.18, 26.876], [4.308, 3.42, 20.811], [7.047, 0.448, 16.943], [8.686, 5.956, 25.236], [9.255, 7.522, 23.104], [0.66, 0.961, 20.273], [9.95, 3.916, 24.495], [3.622, 5.032, 21.896], [5.442, 4.508, 17.918], [7.097, 7.408, 19.374], [7.233, 9.49, 20.412], [0.514, 4.549, 20.543], [5.213, 6.269, 22.464], [0.125, 2.23, 23.343], [5.283, 5.756, 25.746], [6.449, 8.137, 22.931], [5.563, 2.191, 23.877], [5.493, 6.989, 20.586], [3.596, 9.348, 25.704], [5.898, 9.836, 22.038], [10.361, 5.834, 24.003], [7.622, 7.534, 24.53], [1.049, 6.566, 19.935], [8.071, 1.571, 19.548], [4.479, 9.639, 20.61], [6.668, 4.758, 26.72], [6.11, 4.077, 21.915], [0.388, 7.457, 25.0], [5.516, 9.799, 25.686], [2.546, 10.491, 21.246], [6.972, 5.432, 18.854], [7.43, 2.623, 24.786], [6.399, 5.871, 24.047], [3.964, 2.528, 22.668], [1.546, 8.571, 21.616], [2.007, 2.419, 24.621], [3.883, 10.285, 22.912], [2.76, 0.491, 24.448], [6.081, 7.827, 25.856], [5.59, 6.214, 16.831], [10.406, 7.147, 18.282], [9.653, 9.598, 22.013], [6.401, 0.212, 24.068], [4.642, 4.043, 24.722], [2.359, 9.889, 19.233], [3.529, 6.488, 26.248], [2.865, 3.978, 23.674], [8.944, 6.922, 20.109], [9.362, 0.168, 20.344], [8.564, 9.214, 25.147], [9.908, 0.748, 24.591], [3.644, 4.661, 18.999], [8.92, 2.343, 26.825], [1.356, 3.356, 19.015], [1.856, 5.582, 24.213], [4.476, 1.234, 25.272], [7.54, 2.816, 21.125], [3.674, 1.282, 17.568], [8.198, 0.872, 25.706], [1.413, 0.721, 22.795], [10.193, 9.298, 23.998], [8.322, 3.999, 25.921], [9.063, 1.843, 22.078], [1.22, 3.544, 22.148], [5.828, 3.015, 19.493], [2.479, 7.615, 25.004], [1.474, 9.546, 24.752], [1.862, 1.266, 18.588], [1.97, 4.612, 17.458], [1.698, 9.919, 11.595], [9.501, 3.282, 12.818], [3.315, 1.7, 20.243], [3.305, 7.729, 19.456], [1.791, 5.374, 15.356], [8.456, 7.515, 17.557], [1.194, 2.779, 12.399], [8.638, 3.587, 18.116], [3.436, 4.903, 14.663], [3.544, 8.427, 17.156], [9.424, 8.969, 14.349], [5.176, 7.918, 16.338], [10.325, 7.775, 21.276], [2.094, 7.993, 15.736], [0.172, 0.99, 14.599], [8.1, 0.685, 14.113], [5.708, 1.679, 14.78], [4.874, 9.775, 15.333], [10.182, 8.929, 19.529], [6.234, 1.388, 21.844], [8.555, 5.955, 15.085], [9.338, 2.752, 16.024], [5.846, 8.517, 18.121], [6.713, 3.452, 16.845], [10.39, 5.152, 17.942], [3.834, 4.182, 16.404], [0.136, 0.877, 17.446], [1.959, 6.687, 17.585], [8.74, 7.61, 15.634], [5.584, 0.53, 18.888], [3.797, 7.032, 15.118], [6.584, 0.103, 15.262], [5.526, 4.908, 14.298], [0.154, 7.748, 16.288], [7.485, 3.382, 14.686], [3.402, 1.228, 15.356]]}, "structure_after_r2SCAN": {"cell_angstrom": [10.5, 10.5, 32.0], "elements": "Si O O Si Si Si Si O O Si Si O Si O O O O O O Si O O Si O O O O Si O Si O Si O O O O O O Si O O O Si O Si O Si Si O Si O Si Si O O Si O O O O O O O Si O Si O O O O O O O O O O Hf O O O O O O Hf Hf O Hf Hf Hf Hf O Hf O O Hf Hf Hf O O O O O O Hf Hf O O O O O O O Hf O O Hf O O O O O Hf O Hf O O O O O O O Hf O Hf O Hf Hf O O O Hf O Hf Hf O O O La O O La La Nb O O Nb Nb Nb O O O O O O O O O O O O O O Nb La O Nb O O La La", "tags": "111001111100101010001101100110101000101010111000011100101001101101110101111211211211111112111211211121221121112122111221211122121221121121112211111111111111111111111111111111111111", "positions_angstrom": [[0.236, 9.68, 11.052], [3.426, 5.273, 10.091], [4.055, 9.257, 12.456], [3.596, 3.694, 6.514], [5.059, 10.08, 8.334], [5.764, 5.069, 12.682], [2.888, 5.701, 11.582], [9.909, -0.123, 12.274], [3.114, 3.044, 13.891], [2.568, 8.586, 12.455], [6.963, 6.134, 8.102], [6.933, 4.547, 8.392], [9.712, 10.278, 13.903], [4.485, 0.013, 5.124], [3.994, 5.471, 12.765], [4.47, 0.942, 7.638], [10.292, -0.006, 9.699], [0.477, 1.61, 7.781], [4.698, 9.013, 7.186], [1.615, 8.083, 6.973], [1.718, 4.67, 11.929], [10.096, 6.09, 9.245], [4.222, 6.594, 6.467], [8.353, 7.492, 11.055], [8.342, 3.753, 10.442], [10.227, 4.294, 7.124], [6.672, 10.283, 8.501], [4.962, 9.885, 11.285], [1.695, 2.457, 16.3], [5.058, 1.201, 6.121], [5.407, 3.605, 11.972], [3.952, 9.093, 5.723], [5.961, 6.454, 11.788], [4.401, 7.62, 5.186], [2.312, 8.982, 5.764], [0.42, 6.954, 6.901], [2.053, 8.213, 13.914], [8.428, 6.353, 7.399], [3.045, 3.886, 9.367], [5.656, 6.439, 7.21], [0.184, 8.091, 10.806], [4.059, 3.789, 8.062], [0.313, 1.604, 16.099], [3.412, 2.661, 10.432], [7.308, 3.286, 9.305], [4.502, 2.638, 5.67], [7.608, 0.792, 7.602], [0.862, 3.185, 7.598], [8.03, 2.126, 8.473], [6.772, 7.504, 10.893], [2.194, 9.626, 16.126], [9.748, 6.792, 10.669], [9.959, 5.845, 7.64], [2.048, 3.235, 6.498], [7.189, 8.275, 15.513], [10.395, 0.1, 8.035], [6.622, 7.11, 9.335], [1.39, 3.783, 9.025], [3.802, 5.15, 5.866], [4.369, 9.791, 9.76], [5.092, 0.966, 11.658], [8.996, 0.065, 7.173], [9.809, 5.581, 11.717], [4.963, 2.442, 11.002], [0.916, 9.347, 7.774], [8.81, 4.326, 11.894], [5.957, 2.533, 9.752], [6.328, 9.025, 11.253], [6.688, 1.162, 6.286], [2.597, 7.279, 11.494], [2.917, 7.122, 7.382], [7.472, 4.737, 12.686], [0.414, 5.443, 22.124], [4.041, 6.693, 23.651], [9.358, 3.522, 20.53], [6.94, -0.391, 26.972], [4.52, 2.999, 20.874], [7.222, 0.286, 17.088], [8.87, 5.386, 25.332], [9.446, 6.968, 23.19], [0.838, 0.526, 20.328], [10.134, 3.345, 24.591], [3.783, 4.549, 21.972], [5.672, 4.177, 17.99], [7.3, 7.035, 19.466], [7.464, 9.009, 20.555], [0.738, 4.028, 20.68], [5.406, 5.781, 22.531], [0.317, 1.668, 23.47], [5.468, 5.186, 25.842], [6.634, 7.608, 23.03], [5.733, 1.635, 23.992], [5.675, 6.566, 20.662], [3.78, 8.777, 25.8], [6.107, 9.334, 22.143], [10.551, 5.273, 24.099], [7.806, 6.964, 24.626], [1.199, 6.024, 19.966], [8.261, 1.088, 19.675], [4.677, 9.19, 20.702], [6.852, 4.187, 26.816], [6.3, 3.648, 21.914], [0.572, 6.886, 25.096], [5.7, 9.228, 25.782], [2.765, 10.045, 21.312], [7.175, 5.066, 18.922], [7.614, 2.052, 24.883], [6.561, 5.326, 24.124], [4.2, 2.052, 22.717], [1.835, 8.067, 21.542], [2.192, 1.849, 24.717], [4.101, 9.812, 23.001], [2.944, -0.08, 24.545], [6.266, 7.256, 25.952], [5.777, 5.912, 16.885], [10.58, 6.711, 18.312], [9.93, 9.052, 22.109], [6.585, -0.359, 24.165], [4.826, 3.472, 24.819], [2.606, 9.529, 19.268], [3.713, 5.917, 26.344], [3.05, 3.415, 23.767], [9.124, 6.5, 20.242], [9.566, -0.322, 20.474], [8.748, 8.643, 25.244], [10.092, 0.177, 24.687], [3.854, 4.375, 19.029], [9.105, 1.773, 26.922], [1.591, 2.988, 19.081], [2.041, 5.012, 24.31], [4.66, 0.663, 25.369], [7.755, 2.323, 21.216], [3.841, 1.08, 17.658], [8.382, 0.301, 25.803], [1.616, 0.179, 22.88], [10.373, 8.717, 24.116], [8.506, 3.428, 26.017], [9.265, 1.321, 22.172], [1.402, 3.001, 22.277], [6.02, 2.601, 19.506], [2.663, 7.044, 25.1], [1.659, 8.976, 24.848], [2.035, 0.86, 18.656], [2.157, 4.288, 17.531], [1.765, 9.819, 11.637], [9.546, 3.195, 12.77], [3.507, 1.278, 20.326], [3.456, 7.257, 19.596], [1.96, 5.152, 15.398], [8.652, 7.15, 17.607], [1.269, 2.65, 12.562], [8.852, 3.043, 18.166], [3.6, 4.719, 14.737], [3.794, 8.112, 17.31], [9.646, 8.757, 14.389], [5.418, 7.632, 16.435], [10.553, 7.255, 21.339], [2.308, 7.853, 15.932], [0.391, 0.765, 14.61], [8.29, 0.466, 14.244], [5.912, 1.484, 14.847], [5.07, 9.577, 15.512], [10.391, 8.472, 19.588], [6.456, 0.899, 21.962], [8.761, 5.788, 15.026], [9.552, 2.583, 15.937], [6.106, 8.189, 18.209], [6.968, 3.222, 16.85], [10.568, 4.739, 17.873], [4.032, 3.903, 16.419], [0.231, 0.778, 17.493], [2.126, 6.393, 17.659], [8.962, 7.396, 15.687], [5.657, 0.119, 18.979], [3.961, 6.864, 15.207], [6.771, -0.085, 15.409], [5.672, 4.812, 14.305], [0.358, 7.517, 16.38], [7.65, 3.276, 14.683], [3.628, 1.074, 15.446]]}, "run_times": ["melt and quench of 2 cells with the learned potential PET-MAD, 64 runs (180 atoms): 2,250 to 5,180 s each on 4 vCPUs (AMD EPYC, Intel Xeon).", "r²SCAN relaxation, 128 runs (180 atoms): 137 to 967 s each on 16 vCPUs (AMD EPYC, Intel Xeon).", "HSE06 single point, 4 runs (180 atoms): 591 to 1,078 s each on 16 vCPUs (AMD EPYC, Intel Xeon)."]}